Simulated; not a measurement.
{"formula": "K3TlCe2S6", "space_group": "C2/m", "property": "effective masses", "method": {"name": "r²SCAN+rVV10 without spin–orbit coupling or phonons, as the bare bands' conductivity masses, averaged over each edge's carriers at 300 K", "program": "The DFT code and BoltzTraP2 26.3.1"}, "notes": ["A carrier's mass is the harmonic mean over directions.", "The distance to the next band is the least at one k-point, among the states within 0.1 eV of the edge.", "Spin–orbit coupling on its heavy atoms can change the masses markedly.", "Values are capped at 50 mₑ. A heavier mass is only rough, and the interpolation's noise can make it far too light.", "Coordinates of k are in the reciprocal axes of the conventional cell.", "The remaining notes are on the crystal's structure and ground state.", "r²SCAN leaves the 4f electron of trivalent Ce at the Fermi level, which can make an insulator a metal. A partly filled 4f shell has several states in r²SCAN, and a calculation can end in one that is up to 0.1 eV per atom above the lowest.", "With spin–orbit coupling a gap in r²SCAN+rVV10 is usually too narrow, so it needn't be nearer the real one than the gap without."], "caution": "Some of these results are doubtful; see the notes after them.", "values": {"electron_mass_mₑ": 41, "electron_masses_by_direction_mₑ": {"along b": 14, "at 26° from the normal to the ab plane": "over 50", "at 4° from [10−1]": "over 50"}, "electron_density_of_states_mass_mₑ": 37, "effective_density_of_conduction_states_at_300_K_per_cm3": 5.7e+21, "conduction_bottom_at": "zone-boundary point k = (0.5, 0.5, −0.5)", "distance_to_the_next_conduction_band_eV": 0.0, "hole_mass_mₑ": 2.2, "hole_masses_by_direction_mₑ": {"at 5° from c": 1.3, "along b": 2.2, "at 5° from the normal to the bc plane": 12}, "hole_density_of_states_mass_mₑ": 2.3, "effective_density_of_valence_states_at_300_K_per_cm3": 9e+19, "valence_top_at": "zone-boundary point k = (0, 0, 0.5)", "distance_to_the_next_valence_band_eV": 0.74}, "structure": {"cell": {"a": 18.623, "b": 4.172, "c": 8.789, "beta": 103.11}, "sites": [["K", "2a", 0, 0, 0], ["K", "4i", 0.3475, 0, 0.6611], ["Tl", "2c", 0, 0, 0.5], ["Ce", "4i", 0.332, 0, 0.1668], ["S", "4i", 0.1752, 0, 0.6338], ["S", "4i", 0.1772, 0, 0.0554], ["S", "4i", 0.4736, 0, 0.2355]], "relaxed_in": "r²SCAN+rVV10", "starting_structure": "a calculated one from the Alexandria database"}, "ground_state": {"method": "r²SCAN+rVV10", "program": "dft", "energy_above_hull_meV_per_atom": 37, "magnetic_order": "none"}, "notes_on_the_results": {"notes": ["Electrons, whose edge lies at the zone-boundary point k = (0.5, 0.5, −0.5): 14.3 mₑ along b, 380 at 26° from the normal to the ab plane and 1400 at 4° from [10−1], with a harmonic mean of 41.0. Their density-of-states mass, with all bands and valleys, is 37.1 mₑ. Two bands meet at the edge, to within 5 meV.", "The gap of these bands, 0.45 eV, is well under HSE06's with spin–orbit coupling, 1.07, so their edges may be other states than the real ones, or have other shapes.", "The conduction band may be cerium's 4f, which r²SCAN misplaces.", "The interpolation failed our checks on a uniform k-mesh of 160 points, so these masses are from one of 540, with any finer points near the band edges.", "A check of the slopes at some points suggests that the interpolation makes the electrons about 9% too heavy.", "The remaining notes are on the crystal's structure and ground state.", "In r²SCAN+rVV10, a gap as narrow as this crystal's is often half the real one, or less.", "Its Ce comes out tetravalent, with no moment, which is doubtful in a compound without N, O, F or Cl: in our tests Ce was trivalent in all 30 such compounds that had a gap and a measured structure, though most of their formulas ask for that. So the real crystal, if it exists, may have moments on Ce, and then a narrower gap or none, whatever the method's usual error."], "on_the_method": {"known_error": "We have no test on bands as narrow as its electrons', whose masses depend strongly on the functional, and whose real carriers often hop as small polarons."}}, "run_times": {"this_property": ["r²SCAN+rVV10 single point with band energies, 10 runs (12 atoms, 80 k-points): from 7 s (bands at 50 k-points) to 24 s (bands at 320 k-points) on 16 vCPUs, summing to 2.5 min.", "r²SCAN+rVV10 single point with band energies, 2 runs (12 atoms, 80 k-points, bands at 1 k-point): 13 to 18 s each on 4 vCPUs (Intel Xeon).", "BoltzTraP2, band interpolation and Boltzmann transport, 2 runs (12 atoms, 14 bands): 7 s (370 irreducible k-points) and 21 s (1,161 irreducible k-points) on 4 vCPUs (Intel Xeon).", "Together these used 45 vCPU-minutes."]}}